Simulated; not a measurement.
{"material": "amorphous C₈₁Si₁₉ at 2.140 g/cm³", "nominal_atomic_percent": {"C": 81.0, "Si": 19.0}, "how_its_cells_were_made": "Learned potentials (NEPs) cooled 6 melts of about 100 atoms (starting temperature 4000 to 4300 K) at 35 to 150 K/ps, at the stated density. Of several coolings of each, the amorphous one of lowest energy was annealed by the learned potential PET-MAD. The amorphous ones were 4 from NEP89. VASP, in r²SCAN+rVV10 without spin, then relaxed each glass's atoms at 0 K. Springs hindered gas molecules from forming while it was hot. The density is an input. So fast a quench leaves far more dangling bonds than a real film has, and the composition may really crystallise or unmix.", "cell": "Number 2 of 4. One cell's values scatter about the glass's.", "atoms_in_the_cell": {"C": 81, "Si": 19}, "structure": {"method": "A learned potential's quench, last relaxed in r²SCAN+rVV10 by our DFT code.", "cubic_cell_side_angstrom": 10.534, "positions_angstrom": {"C": [[6.59, 7.4, 1.5], [6.13, 10.41, 4.47], [8.09, 8.87, 10.34], [3.06, 8.26, 8.79], [1.58, 0.65, 7.58], [6.11, 9.77, 3.2], [6.67, 2.25, 3.52], [1.09, 3.23, 0.51], [7.07, 2.08, 2.13], [1.88, 2.18, 0.81], [2.22, 9.98, 3.17], [1.89, 5.3, 4.71], [0.2, 4.63, 9.5], [0.8, 9.04, 1.38], [10.17, 7.13, 2.36], [3.21, 3.65, 5.92], [1.42, 4.37, 10.16], [3.43, 8.76, 4.9], [4.61, 8.53, 5.69], [8.18, 5.57, 8.83], [9.44, 6.38, 8.43], [1.86, 1.56, 4.02], [0.16, 5.79, 8.8], [0.88, 2.19, 5.96], [9.65, 3.99, 10.02], [10.24, 8.13, 1.32], [3.2, 1.9, 0.4], [3.31, 2.33, 6.55], [6.35, 3.56, 3.79], [6.56, 1.25, 4.63], [4.14, 1.19, 0.05], [10.3, 0.82, 9.12], [4.25, 7.39, 9.01], [0.19, 1.17, 7.8], [2.12, 3.95, 5.08], [8.9, 0.88, 9.42], [4.79, 7.2, 6.25], [10.31, 2.16, 6.76], [2.84, 10.0, 4.43], [8.03, 7.35, 1.59], [1.64, 0.73, 2.86], [1.72, 8.85, 2.51], [1.41, 0.92, 1.44], [6.87, 0.98, 1.35], [4.32, 4.63, 6.19], [8.84, 6.66, 2.51], [0.68, 6.82, 3.27], [1.72, 7.61, 8.52], [9.71, 7.7, 7.92], [0.54, 8.2, 7.97], [6.8, 5.85, 8.66], [7.3, 3.5, 10.38], [9.22, 3.04, 1.62], [6.36, 0.27, 8.81], [1.49, 6.32, 8.96], [10.11, 3.24, 0.61], [1.77, 7.71, 3.33], [8.85, 8.21, 0.75], [0.89, 0.14, 9.74], [8.38, 4.35, 9.67], [2.7, 7.61, 4.42], [1.14, 2.77, 4.62], [9.89, 2.44, 2.8], [2.29, 5.41, 9.82], [6.45, 10.24, 1.89], [4.46, 1.98, 7.18], [8.83, 8.91, 7.4], [10.43, 3.17, 3.81], [3.97, 6.08, 5.88], [6.7, 1.73, 5.95], [2.13, 1.38, 6.35], [3.18, 9.63, 8.96], [2.89, 6.31, 4.99], [2.44, 0.74, 4.99], [1.99, 0.01, 8.79], [7.71, 3.32, 1.42], [0.95, 10.35, 0.68], [6.99, 3.12, 6.47], [8.3, 5.71, 3.5], [5.76, 9.63, 5.81], [0.65, 5.72, 4.16]], "Si": [[6.33, 8.95, 0.54], [5.88, 7.86, 3.24], [5.75, 0.61, 7.09], [5.84, 4.5, 9.57], [7.09, 6.58, 4.83], [5.42, 3.53, 7.56], [4.81, 10.22, 9.74], [4.03, 5.94, 10.13], [0.01, 9.79, 7.33], [6.11, 4.42, 5.33], [9.64, 4.73, 4.41], [10.13, 0.59, 2.71], [8.88, 3.44, 6.45], [6.96, 4.69, 2.54], [7.34, 1.51, 10.04], [5.23, 6.16, 1.75], [5.77, 7.22, 7.91], [7.22, 8.4, 6.5], [8.06, 9.91, 8.87]]}}, "density": {"method": "It's an input.", "g_per_cm3": 2.14}, "pressure": {"method": "The static pressure at that density, in r²SCAN+rVV10 by our DFT code.", "known_error": "It was within 1.5 GPa of VASP's in 19 films. It depends on the quench, and isn't a prediction of a deposited film's stress.", "gpa": -4.3}, "thermal_conductivity": {"method": "Calculated by the harmonic theory of Allen and Feldman, in r²SCAN+rVV10 without spin, by our plane-wave PAW DFT code. That relaxed the cell's atoms again at its volume, to 0.003 eV/Å, and found its force constants by perturbation theory, at 500 eV and the k-point (¼, ¼, ¼). They were interpolated to 4×4×4 wavevectors. The long-ranged forces of the Born charges are left out in this cell, where the filled and empty levels at that k-point, which may be a defect's, lie within 0.5 eV, and the levels there are smeared by 0.05 eV. A mode's diffusivity sums its couplings to the others by the heat flux, and we gave that sum's delta function a Gaussian's standard deviation of 2.2 meV, which is four spacings of the lower half of the modes. The modes have Bose–Einstein statistics, and the structure is frozen at every temperature. Anharmonicity, the long free paths of sound waves, any electrons' heat and a film's interfaces are left out.", "known_error": "It failed its check, and can read far too low. For 17 films of silicon nitride, silicon and carbon at room temperature, it gave a median 0.7 of the measured value, and 0.4 to 1.0 for eight in ten. It told them apart no better than one constant does. Hydrogenated silicon came out at a third of the measured value, and a bulk diamond-like carbon at under a tenth. Three carbon films read 0.8 to 1.5 at room temperature, and 0.4 to 0.9 at 100 K.", "cautions": ["Some of these results are doubtful; see the notes after them."], "at_300_k_w_per_m_k": 1.08, "along_x_y_and_z_at_300_k_w_per_m_k": [1.02, 1.35, 0.87], "by_temperature_w_per_m_k": {"100 K": 0.387, "150 K": 0.626, "200 K": 0.819, "250 K": 0.968, "300 K": 1.08, "400 K": 1.23, "500 K": 1.33, "600 K": 1.39}, "notes_on_the_results": {"cautions": ["In this cell, halving or doubling the Gaussian changes the value at 100 K by 11%."]}}, "notes_on_the_results": {"remarks": ["2 of the 6 melts ended with crystallites or stacked layers, and are left out."]}, "run_times": ["r²SCAN+rVV10 relaxation, perturbation theory and Allen–Feldman sums in our DFT code (100 atoms): 454 s on 16 vCPUs (AMD EPYC)."]}